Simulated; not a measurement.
{"subject": "Diffusion of one Mo adatom at a B step (with a triangular microfacet) of Ir(111)", "series": ["Adatoms at a B step (with a triangular microfacet) of Ir(111), in which the adatom changes", "Mo adatoms at a B step (with a triangular microfacet) of metals' close-packed faces, in which the substrate's metal changes"], "substrate": "The cell has Ir₉₆ and one adatom, in 10.84 × 12.72 Å at 90°, and is 24.9 Å high. It was cut from the fcc crystal (a = 3.834 Å in r²SCAN+rVV10), with close-packed rows along x, and its lowest 48 atoms are held. The slab is the vicinal (3 3 2) face, whose straight steps have no kinks and lie only five or six rows apart. The clean slab was relaxed in each semilocal method, also from one random shake, which found nothing lower by over 0.02 eV. No other reconstruction was tried, whatever the real face does.", "method": {"r²SCAN+rVV10": "Plane-wave PAW in the DFT code, with a cutoff of 570 eV (the middle of a smooth one), 3 × 3 k-points centred on Γ, Gaussian smearing of 0.15 eV extrapolated to zero, and a dipole correction. Spin is collinear, with a free moment. Each site and saddle is converged to 0.03 eV/Å on DFT's own forces, and each saddle's DFT curvature along its path is negative or nearly zero, unless a doubt says otherwise. Forces had an SCF tolerance of 1e-6 eV an atom, which is looser than the default. Each energy had the default, and the program's search for lower electronic states.", "PBEsol": "Converged in the same way at its own lattice constant (-0.1%), with a cutoff of 420 eV. r²SCAN+rVV10's points didn't give its barriers, so it had a search of its own, from those paths.", "RPBE": "Converged in the same way at its own lattice constant (+1.4%), with a cutoff of 420 eV. r²SCAN+rVV10's points didn't give its barriers, so it had a search of its own, from those paths.", "search": "The learned potential PET-MAD-S v1.6.0 and then PET-OMAD-S v1.0.0, corrected to this case's 51 r²SCAN+rVV10 points, proposed the structures. From 19 unlike places it found 8 sites and traced 7 paths between sites, and 3 exchanges with one surface atom, of which DFT followed the lowest if it came within about 0.6 eV of the hops. Every energy here is DFT's, but which sites a saddle joins, and the stability of each point in other directions, rest on that corrected potential.", "left_out": "The energies have no zero-point or thermal part, and no spin–orbit coupling. The cell is neutral, and the surface has no defects but those named."}, "known_errors": ["Against 5 measured barriers along steps, r²SCAN+rVV10's median error is 35% (0.27 eV), and against 10 measured Ehrlich–Schwoebel barriers it is 0.15 eV (120% of their mean size), with 0.68 eV the worst. PBEsol's are 39% and 136%, and RPBE's 30% and 98%. Always guessing the median measured value would err by 18% and 0.05 eV (44%), so both miss our marks. It was noticed afterwards that one measured descent probably counts from a trap at the step's brink. Counted so, r²SCAN+rVV10's median error falls to 0.10 eV (85%), which still misses. Real steps have kinks, at which descent can be easier. On flat faces, mostly of metals, r²SCAN+rVV10's barriers have a median error of 26% against 87 measurements, which misses our mark of 20%.", "Against 26 measured adsorption energies of metal atoms, nearly all on metals, r²SCAN+rVV10's median error is 26% (0.53 eV; always guessing the measured median gives 15%), and it binds too strongly in 21. That misses our mark of 10%.", "A harder search from other starts, begun on another potential, was made for 7 random cases of this sort (1 slower one had not ended, and may do worse). It changed none of 27 barriers by over 0.03 eV, and 1 more had a value in only one of the searches. Rearranged structures are only met by chance, and it met one over 0.1 eV below the usual search's lowest in none of those cases.", "In 4 random cases at steps, one more layer with a finer k-mesh and more vacuum changed barriers by a mean of 0.02 eV (4% of their mean size) and at most 0.05 eV, and adsorption energies by a mean of 0.01 eV (1% or less of their mean size) and at most 0.01 eV. It changed one case's Ehrlich–Schwoebel barriers by more, from +0.09 to -0.06 eV by a hop, and from -0.07 to -0.16 by exchange. Wider terraces weren't tried. "], "meanings": "An adsorption energy is from the clean slab and the free atom, and is negative where the atom binds. The terrace's hop runs along the step, between the first and second rows behind the edge's own. A barrier for descending counts from the lowest site at the brink, or from the terrace's if the brink has none. An Ehrlich–Schwoebel barrier is the descent's saddle less that of the terrace's hop. In an exchange the adatom takes the place of an atom of the edge, and pushes it out to the step's foot. Exchange on the terrace and along the foot isn't covered, though on some (100) faces it is the terrace's easier move.", "doubts": ["Some of these results are doubtful; see the notes after them."], "energies_eV": {"barrier for hopping on the terrace": {"r²SCAN+rVV10": 0.582, "PBEsol": 0.584, "RPBE": 0.558}, "barrier for hopping along the step's foot": {"r²SCAN+rVV10": 0.804, "PBEsol": 0.852, "RPBE": 0.743}, "barrier for descending by a hop": {"r²SCAN+rVV10": 0.57, "PBEsol": 0.663, "RPBE": 0.532}, "Ehrlich–Schwoebel barrier, by a hop": {"r²SCAN+rVV10": 0.17, "PBEsol": 0.219, "RPBE": 0.134}, "barrier for descending by exchange": {"r²SCAN+rVV10": 0.306, "PBEsol": 0.361, "RPBE": 0.348}, "Ehrlich–Schwoebel barrier, by exchange": {"r²SCAN+rVV10": -0.094, "PBEsol": -0.083, "RPBE": -0.05}, "energy at the step's foot, from the terrace": {"r²SCAN+rVV10": -0.982, "PBEsol": -1.002, "RPBE": -0.724}, "adsorption energy at the step's foot": {"r²SCAN+rVV10": -5.899, "PBEsol": -6.939, "RPBE": -5.421}}, "agreement_between_methods": ["The barrier for hopping along the step's foot spans 0.109 eV among these 3 methods, or 14% of their mean size.", "The adsorption energy at the step's foot spans 1.518 eV among these 3 methods, or 25% of their mean size.", "Of descent by a hop and descent by exchange, descent by exchange is lower in r²SCAN+rVV10, PBEsol and RPBE.", "They agree on the sign of each energy that more than one of them gives."], "rates_per_second": {"about": "At 25, 100, 250 and 400 °C, for crossing one copy of that saddle from the site that its barrier counts from, by transition-state theory with no tunnelling or recrossing. Every method takes r²SCAN+rVV10's prefactors, which treat the adatom alone, on a held slab, as a quantum harmonic oscillator. The prefactors haven't been checked against measurements, and an error of 0.1 eV in a barrier changes a rate 49-fold at 25 °C and 5.6-fold at 400 °C.", "hopping on the terrace": {"prefactor": "3.8e12, 3.7e12, 3.7e12, 3.7e12 (from vibrations of 4.2, 4.3 and 8.2 THz at the site, and 5.1 and 7.9 THz across the saddle)", "r²SCAN+rVV10": "5.5e2, 5.1e4, 9.2e6, 1.6e8", "PBEsol": "5.0e2, 4.8e4, 8.8e6, 1.6e8", "RPBE": "1.4e3, 1.1e5, 1.6e7, 2.5e8", "fastest_over_slowest": "2.8, 2.2, 1.8, 1.6"}, "hopping along the step's foot": {"prefactor": "1.6e12, 1.6e12, 1.6e12, 1.6e12 (from vibrations of 2.3, 3.4 and 7.1 THz at the site, and 5.8 and 6.0 THz across the saddle)", "r²SCAN+rVV10": "4.2e-2, 2.3e1, 2.9e4, 1.6e6", "PBEsol": "6.5e-3, 5.1e0, 1.0e4, 6.8e5", "RPBE": "4.5e-1, 1.5e2, 1.1e5, 4.5e6", "fastest_over_slowest": "70, 30, 11, 6.5"}, "descending by a hop": {"prefactor": "3.8e12, 3.7e12, 3.7e12, 3.7e12 (from vibrations of 4.0, 4.4 and 7.9 THz at the site, and 5.0 and 7.5 THz across the saddle)", "r²SCAN+rVV10": "8.7e2, 7.5e4, 1.2e7, 2.0e8", "PBEsol": "2.3e1, 4.2e3, 1.5e6, 4.0e7", "RPBE": "3.8e3, 2.4e5, 2.8e7, 3.9e8", "fastest_over_slowest": "1.6e2, 59, 18, 9.6"}, "descending by exchange": {"prefactor": "3.8e12, 3.7e12, 3.7e12, 3.7e12 (assumed to be that for hopping on the terrace, so these rates may be tenfold off or more)", "r²SCAN+rVV10": "2.5e7, 2.8e8, 4.2e9, 1.9e10", "PBEsol": "3.0e6, 5.0e7, 1.2e9, 7.4e9", "RPBE": "4.9e6, 7.4e7, 1.7e9, 9.2e9", "fastest_over_slowest": "8.5, 5.5, 3.4, 2.6"}}, "sites_and_saddles_in_r²SCAN+rVV10": {"terrace site": {"nearest_neighbours_A": "3 Ir at 2.35", "distance_beyond_the_edge's_row_A": -3.81, "height_over_the_edge's_row_A": 1.82, "most_displaced_atom_of_the_slab": "Ir, by 0.17 Å", "adatom's_Bader_charge_e": 0.83, "adatom's_Hirshfeld_moment_muB": 0.0, "change_in_the_work_function_eV": -0.76, "atoms_around_the_adatom_A": "Mo 0.00 0.00 0.00; Ir 0.00 1.93 -1.33; Ir -1.46 -0.51 -1.77; Ir 1.46 -0.51 -1.77; Ir 0.00 -2.78 -2.27; Ir 2.74 1.86 -1.48; Ir -2.74 1.86 -1.48; Ir 0.00 0.71 -3.88"}, "saddle on the terrace": {"energy_over_the_terrace_site_eV": 0.582, "nearest_neighbours_A": "1 Ir at 2.27, 1 Ir at 2.29", "distance_beyond_the_edge's_row_A": -3.37, "height_over_the_edge's_row_A": 1.81, "most_displaced_atom_of_the_slab": "Ir, by 0.22 Å", "adatom's_Bader_charge_e": 0.82, "adatom's_Hirshfeld_moment_muB": 0.0, "change_in_the_work_function_eV": -0.76, "adatom's_rough_share_of_the_motion_along_the_path": 0.89, "atoms_around_the_adatom_A": "Mo 0.00 0.00 0.00; Ir 0.80 1.57 -1.44; Ir -0.76 -1.02 -1.91; Ir -1.98 1.37 -1.41; Ir 2.06 -0.87 -1.86; Ir -0.65 3.70 -1.18; Ir 0.71 0.27 -3.94; Ir -3.41 -0.89 -1.94; Ir 0.71 -3.21 -2.35; Ir 3.46 1.43 -1.55"}, "site at the brink": {"energy_over_the_terrace_site_eV": 0.182, "nearest_neighbours_A": "2 Ir at 2.34, 1 Ir at 2.37", "distance_beyond_the_edge's_row_A": -1.46, "height_over_the_edge's_row_A": 1.76, "most_displaced_atom_of_the_slab": "Ir, by 0.16 Å", "adatom's_Bader_charge_e": 0.81, "adatom's_Hirshfeld_moment_muB": 0.0, "change_in_the_work_function_eV": -0.76, "atoms_around_the_adatom_A": "Mo 0.00 0.00 0.00; Ir -1.47 -0.55 -1.74; Ir 1.47 -0.55 -1.75; Ir 0.00 1.90 -1.42; Ir 0.00 -2.79 -2.22; Ir 2.73 1.78 -1.46; Ir -2.73 1.78 -1.46; Ir 0.00 0.70 -3.84"}, "saddle of the descent by a hop": {"energy_over_the_terrace_site_eV": 0.753, "nearest_neighbours_A": "1 Ir at 2.27, 1 Ir at 2.33, 1 Ir at 2.61", "distance_beyond_the_edge's_row_A": -0.84, "height_over_the_edge's_row_A": 1.72, "most_displaced_atom_of_the_slab": "Ir, by 0.35 Å", "adatom's_Bader_charge_e": 0.79, "adatom's_Hirshfeld_moment_muB": 0.0, "change_in_the_work_function_eV": -0.7, "adatom's_rough_share_of_the_motion_along_the_path": 0.86, "atoms_around_the_adatom_A": "Mo 0.00 0.00 0.00; Ir 0.98 1.43 -1.47; Ir -0.66 -1.23 -1.86; Ir -1.89 1.07 -1.44; Ir 2.14 -1.07 -1.84; Ir 0.80 0.09 -3.88; Ir -3.30 -1.12 -1.90; Ir 3.57 1.18 -1.55; Ir 0.81 -3.39 -2.31"}, "saddle of the descent by exchange": {"energy_over_the_terrace_site_eV": 0.488, "nearest_neighbours_A": "1 Ir at 2.28, 1 Ir at 2.42, 1 Ir at 2.50", "distance_beyond_the_edge's_row_A": -0.57, "height_over_the_edge's_row_A": 1.22, "most_displaced_atom_of_the_slab": "Ir, by 1.33 Å, with its neighbours 1 Mo at 2.28, 1 Ir at 2.49 Å", "adatom's_Bader_charge_e": 0.94, "adatom's_Hirshfeld_moment_muB": 0.0, "change_in_the_work_function_eV": -0.47, "adatom's_rough_share_of_the_motion_along_the_path": 0.48, "atoms_around_the_adatom_A": "Mo 0.00 0.00 0.00; Ir -0.49 2.05 -0.86; Ir 1.25 -1.47 -1.46; Ir -1.53 -1.39 -1.41; Ir 2.49 0.77 -1.04; Ir -2.87 0.87 -1.08; Ir -0.18 -0.27 -3.45; Ir 1.18 2.08 -2.96; Ir -1.60 2.08 -3.09; Ir -0.18 -3.73 -1.85"}, "site at the step's foot": {"energy_over_the_terrace_site_eV": -0.982, "nearest_neighbours_A": "1 Ir at 2.49, 1 Ir at 2.56, 2 Ir at 2.57, 1 Ir at 2.59", "distance_beyond_the_edge's_row_A": 2.31, "height_over_the_edge's_row_A": -0.06, "most_displaced_atom_of_the_slab": "Ir, by 0.15 Å", "adatom's_Bader_charge_e": 0.93, "adatom's_Hirshfeld_moment_muB": 0.0, "change_in_the_work_function_eV": -0.27, "atoms_around_the_adatom_A": "Mo 0.00 0.00 0.00; Ir 0.01 -1.01 -2.27; Ir -1.35 -2.15 -0.32; Ir -1.35 1.30 -1.75; Ir 1.38 -2.15 -0.32; Ir 1.38 1.30 -1.76; Ir -2.73 -0.98 -2.22; Ir 2.76 -0.98 -2.22; Ir 0.01 3.63 -1.47"}, "saddle along the step's foot": {"energy_over_the_terrace_site_eV": -0.178, "nearest_neighbours_A": "1 Ir at 2.36, 1 Ir at 2.37, 2 Ir at 2.68", "distance_beyond_the_edge's_row_A": 2.26, "height_over_the_edge's_row_A": -0.08, "most_displaced_atom_of_the_slab": "Ir, by 0.13 Å", "adatom's_Bader_charge_e": 0.92, "adatom's_Hirshfeld_moment_muB": 1.14, "cell's_moment_muB": 0.89, "change_in_the_work_function_eV": -0.32, "adatom's_rough_share_of_the_motion_along_the_path": 0.94, "atoms_around_the_adatom_A": "Mo 0.00 0.00 0.00; Ir 0.00 -2.34 -0.24; Ir 0.00 1.48 -1.84; Ir -1.37 -0.92 -2.11; Ir 1.37 -0.91 -2.11; Ir -2.73 -2.25 -0.27; Ir 2.73 -2.25 -0.27; Ir -2.73 1.40 -1.85; Ir 2.73 1.40 -1.85; Ir -1.37 3.69 -1.46; Ir 1.37 3.69 -1.46"}}, "clean_surface": {"work_function_eV": {"r²SCAN+rVV10": 5.41, "PBEsol": 5.41, "RPBE": 5.15}}, "free_atom": {"moment_muB": {"r²SCAN+rVV10": 6.0, "PBEsol": 6.0, "RPBE": 6.0}}, "notes_on_the_results": {"doubts": ["The search met a structure in which the atom has gone beneath the surface, or displaced or reacted with its atoms, and which is 0.08 eV lower in RPBE. So any barriers are those of a metastable adatom, and the barrier to that structure, which wasn't calculated, may be lower.", "For the clean slab, the program warned in r²SCAN+rVV10 that it couldn't rule out a lower magnetic state.", "For the site at the step's foot, the program warned in r²SCAN+rVV10 that it couldn't confirm the electronic state as the lowest."]}, "run_times": ["r²SCAN+rVV10 relaxation of a bulk metal in the DFT code (1 atoms): 12 s on 8 vCPUs (AMD EPYC).", "r²SCAN+rVV10 relaxation of a clean slab (96 atoms): 2,454 s on 16 vCPUs (AMD EPYC).", "search for sites and paths on the learned potential PET-MAD-S v1.6.0 (97 atoms): 366 s on 8 vCPUs (Intel Xeon).", "r²SCAN+rVV10 single points that steer the search in the DFT code, 7 runs (97 atoms): 649 to 2,594 s each on 16 vCPUs (AMD EPYC, Intel Xeon).", "search for sites and paths on the learned potential PET-OMAD-S v1.0.0, corrected to the DFT points so far, 14 runs (97 atoms): 125 to 388 s each on 8 vCPUs (AMD EPYC, Intel Xeon).", "r²SCAN+rVV10 points that settle a minimum, and its search for lower states, in the DFT code, 3 runs (97 atoms): 4,168 to 6,889 s each on 16 vCPUs (Intel Xeon).", "r²SCAN+rVV10 points that settle a saddle, and its search for lower states, in the DFT code, 6 runs (97 atoms): 103 to 431 s each on one H100.", "r²SCAN+rVV10 points that settle a minimum, and its search for lower states, in the DFT code (97 atoms): 102 s on one H100.", "r²SCAN+rVV10 single points that steer the search in the DFT code (97 atoms): 29 s on one H100.", "r²SCAN+rVV10 single point of a clean slab, with the search for lower states, in the DFT code (96 atoms): 2,422 s on 16 vCPUs (AMD EPYC).", "r²SCAN+rVV10 states of a free atom in the DFT code (1 atoms): 34 s on 8 vCPUs (AMD EPYC).", "r²SCAN+rVV10 single points for the adatom's vibrations in the DFT code, 3 runs (97 atoms): 531 to 1,612 s each on 16 vCPUs (AMD EPYC, Intel Xeon).", "r²SCAN+rVV10 single points for the adatom's vibrations in the DFT code, 3 runs (97 atoms): 32 to 69 s each on one H100.", "PBEsol relaxation of a bulk metal in the DFT code (1 atoms): 8 s on 8 vCPUs (AMD EPYC).", "PBEsol relaxation of a clean slab, 2 runs (96 atoms): 67 to 348 s each on 16 vCPUs (AMD EPYC).", "PBEsol single point of a clean slab, with the search for lower states, in the DFT code (96 atoms): 370 s on 16 vCPUs (AMD EPYC).", "PBEsol states of a free atom in the DFT code (1 atoms): 10 s on 8 vCPUs (AMD EPYC).", "PBEsol points that settle a minimum, and its search for lower states, in the DFT code, 3 runs (97 atoms): 414 to 1,188 s each on 16 vCPUs (AMD EPYC, Intel Xeon).", "PBEsol points that settle a saddle, and its search for lower states, in the DFT code, 6 runs (97 atoms): 47 to 108 s each on one H100.", "PBEsol single points that steer the search in the DFT code, 2 runs (97 atoms): 13 s each on one H100.", "RPBE relaxation of a bulk metal in the DFT code (1 atoms): 9 s on 8 vCPUs (AMD EPYC).", "RPBE relaxation of a clean slab, 2 runs (96 atoms): 52 to 372 s each on 16 vCPUs (AMD EPYC).", "RPBE single point of a clean slab, with the search for lower states, in the DFT code (96 atoms): 360 s on 16 vCPUs (AMD EPYC).", "RPBE states of a free atom in the DFT code (1 atoms): 9 s on 8 vCPUs (AMD EPYC).", "RPBE points that settle a minimum, and its search for lower states, in the DFT code, 3 runs (97 atoms): 671 to 1,783 s each on 16 vCPUs (Intel Xeon).", "RPBE points that settle a saddle, and its search for lower states, in the DFT code, 5 runs (97 atoms): 47 to 200 s each on one H100.", "RPBE single points that steer the search in the DFT code, 3 runs (97 atoms): 15 to 22 s each on one H100.", "RPBE points that settle a minimum, and its search for lower states, in the DFT code (97 atoms): 45 s on one H100."]}